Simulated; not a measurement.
{"formula": "Ba3Zn2Ge2", "space_group": "C2/m", "property": "orbital make-up of the electronic states", "method": {"name": "r²SCAN, with Löwdin's projections of the states", "program": "our DFT code", "known_error": "In our tests on 61 crystals, our DFT code and VASP agreed within 0.05 eV on a centre and 1 point on a share nine times in ten, but another choice of orbitals often changes a share by 10 to 60% of itself, and typically moves a centre by 0.1 eV, or by 0.3 for an early metal's d and 0.7 for a metal's p."}, "notes": ["Our DFT code projects the states on free atoms' orbitals, made orthogonal by Löwdin's method, and our own script averages over energy, so counts and shares are approximate.", "A shell's centre is the mean energy of the middle 80% of its filled states, over all its element's atoms, and its marks are the means around their 10% and 90% points. Its count includes its share of the bonds, so a formally empty shell has one too.", "In our tests against measurement (in arXiv:1505.05245 and arXiv:2007.11150), r²SCAN put the d states of Zn and Cd 1.6 to 3.2 eV too high.", "Energies are from the Fermi level, and states are counted down to −17 eV. A shell may have gaps between its marks, so its centre is a mean and needn't be a level. Weight in a distant band can pull a mark far out, and the centre too.", "Densities of states are of both spins, and are converged to about 5%, except beside narrow peaks and in dips. Those at the Fermi level are averaged over about 0.1 eV, so beside a steep edge they take in its tail.", "The rest of the states lies in shells that aren't named, such as most elements' outer s, or in no orbital, as between the atoms. Most metals' empty p shells aren't projected on, so their neighbours' counts and shares take in part of that weight.", "The empty d shell of Ba is projected on for the shares, and not for the counts.", "The d shell of Ba is wide enough to take in part of the neighbours' states, so its weight at the Fermi level can be too high.", "These states are calculated without spin–orbit coupling, which would split Ba 5p."], "structure": {"cell": {"a": 12.253, "b": 4.939, "c": 7.824, "beta": 112.59}, "sites": [["Ba", "2a", 0, 0, 0], ["Ba", "4i", 0.1735, 0, 0.6206], ["Zn", "4i", 0.305, 0, 0.0771], ["Ge", "4i", 0.4852, 0, 0.6593]], "relaxed_in": "r²SCAN", "starting_structure": "a calculated one from the Alexandria database"}, "values": {"filled_shells": {"Ba 5p": {"electrons_per_atom": 6.0, "centre_eV": -14.03, "lower_mark_eV": -14.3, "upper_mark_eV": -13.7}, "Zn 3d": {"electrons_per_atom": 10.0, "centre_eV": -7.45, "lower_mark_eV": -7.7, "upper_mark_eV": -7.2}, "Ge 4s": {"electrons_per_atom": 1.7, "centre_eV": -7.87, "lower_mark_eV": -9.2, "upper_mark_eV": -4.6}, "Ge 4p": {"electrons_per_atom": 3.9, "centre_eV": -1.67, "lower_mark_eV": -5.2, "upper_mark_eV": -0.5}}, "states_at_the_fermi_level_per_eV_per_atom": 0.51, "mean_states_per_eV_per_atom_in_ranges_from_the_fermi_level": {"−1.5 to 0 eV": 0.61, "−0.3 to 0 eV": 0.37, "0 to 0.3 eV": 0.81, "0 to 1.5 eV": 0.64}, "shares_at_the_fermi_level_percent": {"Ba 5d": 51, "Ge 4p": 19, "Ge 4s": 2, "the rest": 28}, "states_at_the_fermi_level_per_eV_per_atom_of_its_element": {"Ba 5d": 0.61, "Zn 3d": 0.005, "Ge 4s": 0.029, "Ge 4p": 0.35}}, "ground_state": {"method": "r²SCAN", "program": "our DFT code", "energy_above_hull_meV_per_atom": 88, "magnetic_order": "none"}, "notes_on_the_results": {"notes": ["Within 1.5 eV of the Fermi level the density of states, per eV and atom and averaged over about 0.1 eV, is highest (0.99) at −0.70 eV. It stays above half of that from −0.93 to −0.48 eV. Within 1.5 eV of the Fermi level it is lowest (0.36) at −0.15 eV."]}, "run_times": {"this_property": ["Our DFT code, r²SCAN single point with density of states, 2 runs (7 atoms, 320 k-points, 2,025-point k-mesh for the density of states): 30 to 37 s each on 16 vCPUs (AMD EPYC).", "Of these, the runs added for the analysis of the shells (methods run: r²SCAN) used 9.9 vCPU-minutes.", "Of these, the runs added for the analysis of the Fermi level (methods run: r²SCAN) used 8.0 vCPU-minutes.", "A calculation may also rest on runs that weren't added for it."]}}